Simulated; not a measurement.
{"formula": "C24H44N2O4", "space_group": "P-1", "property": "Bader charges", "method": {"name": "r²SCAN+rVV10, with Bader's analysis of the density", "program": "our DFT code", "known_error": "In our tests on over 100 crystals, our DFT code's and VASP's mean charges of an element differed by 0.01 e in the median, and by about 0.3 e at most, in perchlorates, where our DFT code's match a calculation with all the electrons."}, "notes": ["Sites are numbered by element in the order of the structure's list, and are given only where an element's atoms differ by 0.05 e or more.", "A Bader charge is not an oxidation state: in a salt it's usually smaller, and in an alloy it also counts how the atoms share the space.", "Our own script averages the atoms' charges, and gives any maximum of the density on a bond between two like atoms of a non-metal or metalloid to those atoms.", "The remaining notes are on the crystal's structure and ground state.", "In a crystal of molecules, the gap in r²SCAN+rVV10 was typically 35 to 45% narrower than by G₀W₀ in our tests."], "values": {"mean_charges_e": {"C": 0.25, "H": 0.04, "O": -1.25, "N": -1.31}, "charges_of_unlike_sites_e": {"C1": 0.56, "C2": 0.03, "C3": 0.03, "C4": 0.04, "C5": -0.01, "C6": -0.01, "C7": 0.54, "C8": 0.03, "C9": 1.65, "C10": 0.03, "C11": 0.04, "C12": 0.03, "H1": 0.0, "H2": 0.06, "H3": -0.02, "H4": 0.12, "H5": -0.01, "H6": 0.01, "H7": 0.04, "H8": 0.0, "H9": 0.0, "H10": 0.0, "H11": -0.02, "H12": -0.02, "H13": -0.01, "H14": 0.0, "H15": 0.15, "H16": -0.02, "H17": 0.0, "H18": -0.01, "H19": -0.01, "H20": -0.02, "H21": -0.01, "H22": 0.63}, "mean_basin_volumes_Å3": {"C": 8.2, "H": 6.4, "O": 17.8, "N": 14.0}}, "structure": {"cell": {"a": 5.391, "b": 6.756, "c": 17.218, "alpha": 77.04, "beta": 81.94, "gamma": 75.21}, "sites": [["C", "2i", 0.0462, 0.3076, 0.485], ["C", "2i", 0.1206, 0.6541, 0.2567], ["C", "2i", 0.1341, 0.44, 0.2397], ["C", "2i", 0.1267, 0.2579, 0.6952], ["C", "2i", 0.1278, 0.0437, 0.6812], ["C", "2i", 0.1516, 0.2399, 0.9534], ["C", "2i", 0.184, 0.6067, 0.4747], ["C", "2i", 0.3722, 0.3622, 0.1857], ["C", "2i", 0.3615, 0.9447, 0.6328], ["C", "2i", 0.3843, 0.1469, 0.1699], ["C", "2i", 0.3851, 0.1481, 0.9011], ["C", "2i", 0.3859, 0.9339, 0.8862], ["H", "2i", 0.0267, 0.7406, 0.074], ["H", "2i", 0.0423, 0.9526, 0.3479], ["H", "2i", 0.0391, 0.5541, 0.7885], ["H", "2i", 0.0877, 0.1527, 0.4714], ["H", "2i", 0.1397, 0.7643, 0.2], ["H", "2i", 0.1289, 0.3271, 0.2963], ["H", "2i", 0.1126, 0.934, 0.7382], ["H", "2i", 0.1508, 0.3647, 0.6382], ["H", "2i", 0.137, 0.1391, 0.0123], ["H", "2i", 0.1605, 0.3931, 0.9622], ["H", "2i", 0.2064, 0.1519, 0.1445], ["H", "2i", 0.2062, 0.9423, 0.8611], ["H", "2i", 0.2871, 0.6459, 0.2885], ["H", "2i", 0.2933, 0.2473, 0.7269], ["H", "2i", 0.3314, 0.6942, 0.4532], ["H", "2i", 0.3746, 0.4736, 0.1285], ["H", "2i", 0.3856, 0.0352, 0.227], ["H", "2i", 0.3961, 0.2559, 0.8435], ["H", "2i", 0.3861, 0.8219, 0.9433], ["H", "2i", 0.4385, 0.8631, 0.0717], ["H", "2i", 0.4544, 0.6409, 0.7869], ["H", "2i", 0.4876, 0.3038, 0.4099], ["O", "2i", 0.3491, 0.7593, 0.6223], ["O", "2i", 0.4561, 0.9763, 0.394], ["N", "2i", 0.2284, 0.4144, 0.4601]], "relaxed_in": "r²SCAN+rVV10", "starting_structure": "a measured one from the Crystallography Open Database"}, "ground_state": {"method": "r²SCAN+rVV10", "program": "our DFT code", "energy_above_hull_meV_per_atom": 87, "magnetic_order": "none"}, "notes_on_the_results": {"notes": ["The remaining notes are on the crystal's structure and ground state.", "Its volume ends 9% smaller than in the measured structure from which it began. The calculation leaves out thermal and zero-point expansion."]}, "run_times": {"this_property": ["Our DFT code, r²SCAN+rVV10 single point with Bader charges (74 atoms, 70 k-points): 39 s on 16 vCPUs (AMD EPYC)."]}}